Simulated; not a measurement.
{"case": "O in place of C at the interface of TiC(111) on 4H-SiC(0001)", "method": "The results below are calculated by density functional theory, and not measured. Each follows the name of its functional. The learned potential PET-MAD relaxed 90 starting structures. From its lowest, undistorted sites and displacements of the best, r²SCAN in our DFT code (PAW, 500 eV, Gaussian smearing of 0.1 eV) relaxed 15 to 0.02 eV/Å on a shifted 4×4 k-mesh, and gave the listed sites' values on 8×8. The slab has a dipole correction. Its two ends are held, at the distance that PET-MAD's relaxation or else the clean cell gave, unless r²SCAN's stress across it was over 0.3 GPa and so reset that. HSE06, also in our DFT code, ran on the whole cell at r²SCAN's structures. Its value is its difference from r²SCAN on 5×5, added to r²SCAN's. Taking that on 4×4 instead moves the energies and shifts that are given by up to 0.04 eV. For 4 of HSE06's sites our DFT code warned that a state with a gap or unpaired electrons might lie lower, which wasn't pursued. Band edges are the bulk crystal's in the same functional, placed in the cell by the potential at its atoms. For the lower density, only each region's lowest site, and any undistorted rival of a distorted one, were relaxed again by r²SCAN in a wider cell, with spin where they had it and values on 3×3. The meshes leave a change of under about 0.03 eV between the densities unresolved. A site has spin only where a moment is given. Nothing has spin–orbit coupling.", "check_against_measurements": "Too few measurements were found to check this method on compounds: r²SCAN missed 5 measured shifts of the barrier, all but one by hydrogen at an unknown density, by 0.06 eV (root mean square), against 0.14 eV for guessing no change. At contacts on Si and Ge the same method failed its checks of both segregation energies and shifts. No measurement tested a segregation or partition energy at a contact on a compound, which site is lowest, the barriers themselves, or any value in HSE06 or at the lower density.", "numerical_checks": "In 24 cases at contacts, r²SCAN single points in VASP came within 0.08 eV of our DFT code's for one segregation energy each and any shift, and a finer k-mesh moved those by up to 0.04 eV. A longer search found no lower site for that energy but for a form of Se in Si that only a dense sheet can take. A slab thinner by a fifth moved four dopants' energies at one contact by up to 0.07 eV from the semiconductor's interior and 0.13 eV from the metal's.", "limits": "This is one ordered interface at 0 K, with one dopant atom in each cell. It has no steps, dislocations, vacancies, clusters or second phases, which can dominate a real sample, and nothing tests whether so much of the dopant would dissolve.", "interface": "Calculated figures here are r²SCAN's, unless another method is named. TiC (rock salt, space group Fm-3m, with a = 4.33 Å before straining) is laid with its (111) face on 4H-SiC(0001), and its [−1 0 1] direction along the semiconductor's [1 1 −2 0]. The semiconductor has r²SCAN's own lattice, and the contact is strained to fit it, by +0.6% both along that direction and across it. That leaves it under a mean tension of 2.2 GPa, which a relaxed film lacks. That stress lowers a dopant's energy inside the contact by about 0.07 eV for each 5 Å³ that it adds, and does the opposite for one that shrinks the crystal. This orientation was picked because it fits a small cell, and needn't be the one in which a real film grows. The 4H-SiC ends in a plane of 4 Si. The next plane has 4 Ti, and the one over it 4 C. The bonds from the semiconductor to the contact, up to 1.2 times the sum of the covalent radii, are 12 Si–Ti of 2.71 Å and 4 C–Ti of 2.68 Å. The slab has 23 Å of the semiconductor under 16 Å of the contact. The contact's far face is held on the strained crystal's sites, and is bare. Hydrogen closes every bond of the semiconductor's far face. A thick or doped crystal would screen the semiconductor's polarisation, but this slab doesn't, so an electron's energy falls by 0.025 eV for each Å of depth. The learned potential PET-MAD searched over where the contact begins and how the two lie, and r²SCAN relaxed 3 of its lowest structures. The lowest of those was taken, with chemical potentials in the middle of their range. Short anneals with that potential then found no lower arrangement of the same atoms. The search may have missed a lower structure, and kept only abrupt ones, so any mixing or further reaction of the two crystals is left out. The structure wasn't compared with a measured one.", "definitions": "The segregation energy is that of the cell with O on the lowest site found at the interface, less that with it on the lowest found in one side's interior, both in place of C. It is negative where the dopant prefers the interface, which reaches from about 4.4 Å under the boundary to 4.1 Å over it. The boundary is the height at which 4H-SiC, below, meets TiC. The energies in sites count from that lowest site at the interface. Every cell is neutral and has one dopant, so in an interior too the dopants form a sheet. Its carriers can pass to the other side, 1 to 2 nm away, so that reference isn't a bulk crystal's at a set Fermi level. The shift is the doped cell's barrier for electrons less the clean cell's, from the electrostatic potential at the deep atoms of each side, so that it includes any band bending in the first 1 to 2 nm. The barrier for holes changes by as much the other way. A barrier lies between the Fermi level and a band edge of bulk 4H-SiC, and is negative where the Fermi level is in that band. It wasn't tried in place of Si or Ti or as an interstitial, where it may lie lower.", "warnings": ["Some of these results are doubtful; see the notes after them."], "dopant_density_in_1e14_per_cm2": 3.05, "segregation_energy_eV": {"from the interior of 4H-SiC": {"r2SCAN": -3.63, "HSE06": -3.46}, "from the interior of TiC": {"r2SCAN": 0.6, "HSE06": 0.68}}, "electron_barrier_shift_eV": {"r2SCAN": -0.1, "HSE06": -0.11}, "lowest_site_at_the_interface": {"relaxed_in": "r2SCAN", "place": "the second atomic layer of TiC", "sort": "in place of C", "height_over_the_boundary_A": 2.2, "neighbours": "6 Ti at 2.14 to 2.21 Å", "replaces_atom": 62}, "partition_energy_eV": {"inside TiC less inside 4H-SiC": {"r2SCAN": -4.23, "HSE06": -4.14}}, "barriers_eV": {"r2SCAN": {"clean": {"for electrons": 1.07, "for holes": 1.53}, "doped": {"for electrons": 0.97, "for holes": 1.63}}, "HSE06": {"clean": {"for electrons": 1.27, "for holes": 1.87}, "doped": {"for electrons": 1.16, "for holes": 1.98}}}, "at_a_lower_density_in_r2SCAN": {"dopant_density_in_1e14_per_cm2": 0.76, "segregation_energy_eV": {"from the interior of 4H-SiC": -4.58, "from the interior of TiC": 0.62}, "electron_barrier_shift_eV": 0.0, "neighbours_at_the_interface": "6 Ti at 2.12 to 2.24 Å"}, "sites": [{"relaxed_in": "r2SCAN", "place": "the interior of 4H-SiC", "sort": "in place of C", "height_over_the_boundary_A": -14.4, "neighbours": "2 Si at 1.70 to 1.77 Å", "replaces_atom": 37, "counts_as_the_interface": false, "energy_eV": {"r2SCAN": 3.63, "HSE06": 3.46}, "raises_the_upper_ends_levels_against_the_lowers_by_eV": {"r2SCAN": 0.31}}, {"relaxed_in": "r2SCAN", "place": "the interior of 4H-SiC", "sort": "in place of C", "height_over_the_boundary_A": -11.9, "neighbours": "2 Si at 1.70 to 1.77 Å", "replaces_atom": 39, "counts_as_the_interface": false, "energy_eV": {"r2SCAN": 3.64}}, {"relaxed_in": "r2SCAN", "place": "the sixth atomic layer of 4H-SiC", "sort": "in place of C", "height_over_the_boundary_A": -6.9, "neighbours": "2 Si at 1.70 to 1.77 Å", "replaces_atom": 43, "counts_as_the_interface": false, "energy_eV": {"r2SCAN": 3.62}, "raises_the_upper_ends_levels_against_the_lowers_by_eV": {"r2SCAN": 0.12}}, {"relaxed_in": "r2SCAN", "place": "the fourth atomic layer of 4H-SiC", "sort": "in place of C", "height_over_the_boundary_A": -4.4, "neighbours": "2 Si at 1.70 to 1.76 Å", "replaces_atom": 45, "counts_as_the_interface": true, "energy_eV": {"r2SCAN": 3.8, "HSE06": 3.67}, "electron_barrier_shift_eV": {"r2SCAN": -0.37, "HSE06": -0.27}}, {"relaxed_in": "r2SCAN", "place": "the second atomic layer of 4H-SiC", "sort": "in place of C", "height_over_the_boundary_A": -2.0, "neighbours": "2 Si at 1.69 to 1.80 Å", "replaces_atom": 47, "moved_off_that_site_A": 0.4, "counts_as_the_interface": true, "energy_eV": {"r2SCAN": 2.05}, "electron_barrier_shift_eV": {"r2SCAN": -0.29}}, {"relaxed_in": "r2SCAN", "place": "the second atomic layer of TiC", "sort": "in place of C", "height_over_the_boundary_A": 2.2, "neighbours": "6 Ti at 2.14 to 2.21 Å", "replaces_atom": 62, "counts_as_the_interface": true, "energy_eV": {"r2SCAN": 0.0, "HSE06": 0.0}, "electron_barrier_shift_eV": {"r2SCAN": -0.1, "HSE06": -0.11}}, {"relaxed_in": "r2SCAN", "place": "the interior of TiC", "sort": "in place of C", "height_over_the_boundary_A": 7.2, "neighbours": "6 Ti at 2.19 to 2.23 Å", "replaces_atom": 105, "counts_as_the_interface": false, "energy_eV": {"r2SCAN": -0.6, "HSE06": -0.68}}, {"relaxed_in": "r2SCAN", "place": "the interior of TiC", "sort": "in place of C", "height_over_the_boundary_A": 9.6, "neighbours": "6 Ti at 2.19 to 2.23 Å", "replaces_atom": 113, "counts_as_the_interface": false, "energy_eV": {"r2SCAN": -0.55}}], "change_in_an_electrons_potential_energy": {"about": "In r²SCAN, with the dopant on that lowest site: the median over the other atoms in slices of 4 Å, against the deep atoms of 4H-SiC.", "height_over_the_boundary_A": [-24, -22, -18, -14, -10, -6, -2, 2, 6, 10, 14, 17], "eV": [0.0, 0.0, 0.0, 0.0, 0.0, 0.0, 0.0, -0.27, -0.02, 0.09, 0.11, 0.1]}, "structures": {"about": "Cartesian positions in Å, both relaxed in r²SCAN. The doped one has the lowest site at the interface, and began from PET-MAD's relaxed structure. Atoms count from 1.", "cell": [[6.1552, 0.0, 0.0], [-3.0776, 5.3306, 0.0], [0.0, 0.0, 55.4776]], "boundary_z": 31.88, "held_atoms": [1, 2, 9, 10, 17, 18, 25, 26, 33, 34, 35, 36, 118, 119, 125, 126, 132, 133, 139, 140], "clean": ["C -0.002 3.590 7.600", "Si 1.537 4.479 8.190", "C 1.535 4.480 10.076", "Si -0.004 0.038 10.712", "C -0.007 0.039 12.604", "Si 1.532 4.482 13.233", "C 1.530 4.483 15.118", "Si -0.009 3.595 15.754", "C 1.537 0.925 7.600", "Si 3.076 1.813 8.190", "C 3.074 1.815 10.076", "Si -1.543 2.703 10.712", "C -1.545 2.705 12.604", "Si 3.071 1.816 13.233", "C 3.069 1.817 15.118", "Si 1.530 0.929 15.754", "C 3.076 3.590 7.600", "Si -1.540 4.479 8.190", "C -1.543 4.480 10.076", "Si 3.073 0.038 10.712", "C 3.071 0.039 12.604", "Si -1.546 4.482 13.233", "C -1.548 4.483 15.118", "Si 3.068 3.595 15.754", "C 4.615 0.925 7.600", "Si -0.002 1.813 8.190", "C -0.004 1.815 10.076", "Si 1.535 2.703 10.712", "C 1.532 2.704 12.604", "Si -0.007 1.816 13.233", "C -0.009 1.817 15.118", "Si 4.607 0.929 15.754", "H -0.002 3.590 6.500", "H 1.537 0.925 6.500", "H 3.076 3.590 6.500", "H 4.615 0.925 6.500", "C -0.011 3.596 17.646", "Si 1.527 4.484 18.274", "C 1.525 4.486 20.159", "Si -0.014 0.044 20.794", "C -0.017 0.045 22.686", "Si 1.522 4.487 23.314", "C 1.520 4.489 25.199", "Si -0.019 3.600 25.834", "C -0.022 3.602 27.727", "Si 1.516 4.491 28.352", "C 1.513 4.492 30.229", "Si -0.026 0.050 30.871", "C 4.605 0.930 17.646", "Si -0.012 1.819 18.274", "C -0.014 1.820 20.159", "Si 1.524 2.709 20.794", "C 1.522 2.710 22.686", "Si -0.017 1.822 23.314", "C -0.019 1.823 25.199", "Si 4.597 0.935 25.834", "C 4.594 0.937 27.727", "Si -0.022 1.825 28.352", "C -0.026 1.827 30.229", "Si 1.513 2.716 30.870", "Ti 1.511 4.494 32.909", "C 3.049 3.606 34.034", "Ti 3.048 0.053 35.343", "C 1.510 4.494 36.546", "Ti 1.509 0.941 37.797", "Ti -0.028 1.828 32.909", "C 1.510 0.940 34.034", "Ti -1.568 2.718 35.343", "C -0.029 1.829 36.546", "Ti 3.048 3.606 37.797", "C 3.066 3.596 17.646", "Si -1.551 4.484 18.274", "C -1.553 4.486 20.159", "Si 3.063 0.044 20.794", "C 3.061 0.045 22.686", "Si -1.556 4.487 23.314", "C -1.558 4.489 25.199", "Si 3.058 3.600 25.834", "C 3.056 3.602 27.727", "Si -1.561 4.491 28.352", "C -1.564 4.492 30.229", "Si 3.052 0.051 30.871", "C 1.527 0.930 17.646", "Si 3.066 1.819 18.274", "C 3.064 1.820 20.159", "Si -1.553 2.709 20.794", "C -1.556 2.710 22.686", "Si 3.061 1.822 23.314", "C 3.058 1.823 25.199", "Si 1.519 0.935 25.834", "C 1.517 0.937 27.727", "Si 3.055 1.825 28.352", "C 3.052 1.827 30.229", "Si -1.565 2.716 30.870", "Ti -1.567 4.494 32.909", "C -0.029 3.606 34.034", "Ti -0.030 0.053 35.343", "C -1.568 4.494 36.546", "Ti 4.587 0.941 37.797", "Ti 3.050 1.828 32.909", "C 4.588 0.940 34.034", "Ti 1.509 2.718 35.343", "C 3.049 1.829 36.546", "Ti -0.030 3.606 37.797", "C 1.513 2.716 39.039", "Ti -1.564 4.492 40.267", "C 3.052 0.050 39.039", "Ti -0.025 1.827 40.267", "C -1.565 2.716 39.039", "Ti 1.514 4.492 40.267", "C -0.026 0.051 39.038", "Ti 3.053 1.827 40.267", "C -0.021 3.601 41.528", "Ti -0.016 0.044 42.747", "C -1.553 4.486 44.020", "Ti 4.611 0.927 45.234", "C -0.009 0.040 46.515", "Ti 3.076 1.813 47.732", "C 4.615 0.924 48.978", "C 1.518 0.936 41.528", "Ti -1.554 2.710 42.747", "C -0.014 1.820 44.020", "Ti 3.073 3.592 45.234", "C -1.547 2.706 46.515", "Ti 1.538 4.478 47.732", "C 3.077 3.590 48.978", "C 3.057 3.601 41.528", "Ti 3.062 0.044 42.747", "C 1.525 4.486 44.020", "Ti 1.534 0.927 45.234", "C 3.069 0.040 46.515", "Ti -0.001 1.813 47.732", "C 1.538 0.924 48.978", "C 4.596 0.936 41.528", "Ti 1.523 2.710 42.747", "C 3.064 1.820 44.020", "Ti -0.005 3.592 45.234", "C 1.530 2.706 46.515", "Ti -1.540 4.478 47.732", "C -0.001 3.590 48.978"], "doped": ["C -0.002 3.590 7.629", "Si 1.537 4.479 8.219", "C 1.535 4.480 10.103", "Si -0.004 0.038 10.738", "C -0.006 0.039 12.629", "Si 1.533 4.481 13.256", "C 1.531 4.482 15.141", "Si -0.008 3.594 15.776", "C 1.537 0.925 7.629", "Si 3.076 1.813 8.219", "C 3.074 1.815 10.103", "Si -1.543 2.704 10.738", "C -1.545 2.705 12.629", "Si 3.072 1.816 13.256", "C 3.070 1.817 15.141", "Si 1.531 0.928 15.776", "C 3.076 3.590 7.629", "Si -1.540 4.479 8.219", "C -1.542 4.480 10.103", "Si 3.074 0.038 10.738", "C 3.072 0.039 12.629", "Si -1.545 4.481 13.257", "C -1.546 4.482 15.141", "Si 3.070 3.594 15.776", "C 4.615 0.925 7.629", "Si -0.002 1.813 8.219", "C -0.004 1.815 10.103", "Si 1.535 2.703 10.738", "C 1.533 2.704 12.629", "Si -0.006 1.816 13.257", "C -0.008 1.817 15.141", "Si 4.609 0.928 15.776", "H -0.002 3.590 6.529", "H 1.537 0.925 6.529", "H 3.076 3.590 6.529", "H 4.615 0.925 6.529", "C -0.009 3.594 17.667", "Si 1.529 4.483 18.294", "C 1.527 4.484 20.178", "Si -0.012 0.042 20.812", "C -0.014 0.042 22.703", "Si 1.525 4.485 23.330", "C 1.523 4.484 25.215", "Si -0.016 3.595 25.849", "C -0.018 3.594 27.741", "Si 1.520 4.484 28.363", "C 1.517 4.487 30.236", "Si -0.021 0.034 30.882", "C 4.607 0.929 17.667", "Si -0.010 1.817 18.294", "C -0.011 1.818 20.178", "Si 1.527 2.707 20.813", "C 1.525 2.708 22.703", "Si -0.014 1.819 23.330", "C -0.016 1.819 25.213", "Si 4.601 0.931 25.849", "C 4.600 0.931 27.741", "Si -0.019 1.819 28.374", "C -0.021 1.821 30.256", "Si 1.526 2.714 30.882", "Ti 1.500 4.496 32.889", "O 3.055 3.598 34.057", "Ti 3.053 0.046 35.317", "C 1.523 4.483 36.532", "Ti 1.517 0.934 37.789", "Ti -0.023 1.821 32.889", "C 1.510 0.937 34.039", "Ti -1.537 2.696 35.333", "C -0.023 1.822 36.539", "Ti 3.054 3.600 37.778", "C 3.068 3.594 17.667", "Si -1.548 4.483 18.294", "C -1.550 4.484 20.178", "Si 3.066 0.042 20.813", "C 3.064 0.042 22.703", "Si -1.553 4.485 23.330", "C -1.555 4.484 25.215", "Si 3.061 3.596 25.848", "C 3.059 3.595 27.740", "Si -1.557 4.484 28.364", "C -1.558 4.486 30.237", "Si 3.057 0.044 30.876", "C 1.529 0.929 17.667", "Si 3.068 1.817 18.294", "C 3.066 1.818 20.178", "Si -1.551 2.707 20.812", "C -1.553 2.708 22.703", "Si 3.063 1.819 23.330", "C 3.062 1.819 25.215", "Si 1.521 0.931 25.849", "C 1.519 0.931 27.741", "Si 3.059 1.818 28.363", "C 3.057 1.819 30.237", "Si -1.568 2.714 30.884", "Ti -1.545 4.496 32.887", "C -0.023 3.591 34.038", "Ti -0.024 0.077 35.333", "C -1.568 4.484 36.530", "Ti 4.591 0.933 37.789", "Ti 3.055 1.803 32.887", "C 4.600 0.937 34.038", "Ti 1.487 2.696 35.333", "C 3.055 1.830 36.530", "Ti -0.023 3.602 37.789", "C 1.517 2.709 39.031", "Ti -1.559 4.485 40.262", "C 3.057 0.045 39.028", "Ti -0.019 1.821 40.261", "C -1.558 2.709 39.033", "Ti 1.521 4.486 40.263", "C -0.020 0.047 39.031", "Ti 3.059 1.823 40.263", "C -0.016 3.598 41.523", "Ti -0.011 0.041 42.746", "C -1.550 4.482 44.017", "Ti 4.612 0.925 45.235", "C -0.007 0.039 46.512", "Ti 3.076 1.813 47.732", "C 4.615 0.925 48.978", "C 1.523 0.931 41.525", "Ti -1.550 2.706 42.747", "C -0.011 1.818 44.016", "Ti 3.074 3.591 45.234", "C -1.546 2.705 46.513", "Ti 1.538 4.478 47.732", "C 3.077 3.590 48.978", "C 3.062 3.597 41.522", "Ti 3.066 0.041 42.745", "C 1.528 4.483 44.018", "Ti 1.535 0.925 45.235", "C 3.070 0.039 46.512", "Ti -0.001 1.813 47.732", "C 1.538 0.925 48.978", "C 4.599 0.931 41.523", "Ti 1.527 2.705 42.746", "C 3.067 1.818 44.017", "Ti -0.004 3.591 45.235", "C 1.531 2.704 46.512", "Ti -1.540 4.478 47.732", "C -0.001 3.590 48.978"]}, "notes_on_the_results": {"warnings": ["The clean cell has a built-in field, so its band edges are followed to the boundary, and in r²SCAN its barriers change by 0.02 eV for each Å by which that is placed differently.", "In r²SCAN the segregation energy from 4H-SiC changes by −0.95 eV at the lower density, so the main value isn't a lone dopant's.", "In r²SCAN O lies lower inside TiC than on any site that was found at the interface."]}, "run_times": ["r²SCAN relaxation in our DFT code, 24 runs (140 atoms): 102 to 450 s each on 16 vCPUs (AMD EPYC).", "search of the dopant's sites with the learned potential PET-MAD (140 atoms): 366 s on 16 vCPUs (AMD EPYC).", "r²SCAN single point in our DFT code, 23 runs (140 atoms): 108 to 776 s each on 16 vCPUs (AMD EPYC, Intel Xeon).", "HSE06 single point in our DFT code, 10 runs (140 atoms): 231 to 595 s each on 32 vCPUs (AMD EPYC).", "r²SCAN relaxation in our DFT code, 4 runs (560 atoms): 192 to 1,763 s each on 32 vCPUs (AMD EPYC).", "r²SCAN single point in our DFT code, 4 runs (560 atoms): 202 to 855 s each on 32 vCPUs (AMD EPYC).", "r²SCAN band edges of a bulk crystal in our DFT code, 2 runs (8 atoms): 7 s each on 16 vCPUs (AMD EPYC).", "HSE06 band edges of a bulk crystal in our DFT code (8 atoms): 13 s on 16 vCPUs (AMD EPYC)."]}